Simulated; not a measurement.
{"formula": "ZnInGaO4", "space_group": "R3m", "property": "a dopant's or impurity's charge states, levels and formation energy", "of": {"defect": "Cr on Zn's site"}, "series": ["Guests on Zn's site in ZnInGaO4 (R3m)", "Cr on Zn's site in different crystals"], "results": {"r²SCAN": {"method": {"name": "r²SCAN supercell at one k-point, searched from several starting structures in PBEsol, corrected for its size, and set against HSE06's band edges", "program": "VASP 6.6.1 for the supercells and the alignment of the band edges, and our DFT code for the host's permittivities, gap in HSE06 and competing phases, with our own scripts for the search, the relaxations and the size correction", "known_error": "As it's run here, against 45 measured levels of 3d metals on a site (19 in Si or Ge), this method was 0.21 eV off on average, or 17% of the gap (101% at worst), and mostly too high, where guessing mid-gap is 24% off. Any that it didn't find in the gap (8) count as at its edge. That missed our pass mark, since it often mistook the change from one guest to another. As it's run here, 30 levels of 3d metals were 0.19 eV from measured ones on average, or 22% of their mean depth, and mostly too high. Any that it didn't find in the gap (1) count as at its edge. The tests of the method as it's run here weren't blind: the calculation, and our rules for which values count, were refined after results on those cases had been seen, though nothing was fitted to them. With earlier builds and no larger supercell, a blind test passed our mark on 28 levels of Ti to Cu, nearly all in tetrahedral semiconductors, whose depths were 0.18 eV from measured ones on average (21% of the mean depth), though both in gaps of over 3.5 eV were 0.8 eV too high. Formation energies were checked only for 8 interstitial 3d metals in Si, and were 0.43 eV (16%) from measured ones on average, and mostly too low.", "formation_energies": "They are VASP's, all lowered by 0.04 eV, which is our DFT code's difference from it on single points at a charge of +2, each with its own elements. That is because VASP's PAW files here are lighter. At a charge of +4 the shifted energy still lies about 0.14 eV above our DFT code's."}, "values": {"host_band_gap_in_HSE06_eV": 3.03, "stable_charges": [4, 3, 2, 1, 0], "further_charges_may_be_stable": true, "transition_levels": [{"charges": "+4/+3", "above_valence_band_eV": 0.36, "below_conduction_band_eV": 2.66}, {"charges": "+3/+2", "above_valence_band_eV": 0.61, "below_conduction_band_eV": 2.42}, {"charges": "+2/+1", "above_valence_band_eV": 2.26, "below_conduction_band_eV": 0.77}, {"charges": "+1/0", "above_valence_band_eV": null, "below_conduction_band_eV": null}], "formation_energy_with_fermi_level_at_valence_band_top_eV": {"+4": -4.99, "+3": -4.63, "+2": -4.02, "+1": -1.76, "0": null}, "formation_energy_with_fermi_level_in_mid_gap_eV": -0.99, "growth_for_these_energies": {"favours_the_defect": "most", "chemical_potentials_from_elements_at_0_K_eV": {"Cr": -1.77, "Zn": -0.21}, "in_equilibrium_with": ["the phases into which the crystal would decompose, in its place", "solid InO from Alexandria", "solid ZnO from the Materials Project", "solid In₂O₃ from the Materials Project", "solid ZnCr₂O₄ from the Materials Project"]}, "unpaired_electrons": {"+4": 0, "+3": 1, "+2": 2, "+1": 3}, "capture_of_a_carrier": {"charge_before": 1, "captures": "hole", "zero_phonon_line_eV": 2.26, "relaxation_energy_eV": 1.1, "mean_phonon_energy_meV": 63, "huang_rhys_factor": 17.5, "classical_barrier_to_nonradiative_capture_eV": 0.3, "emission_peak_if_radiative_eV": 1.16, "emission_width_at_300_K_eV": 0.68}}, "bader_charges": {"method": "Bader's partition of r²SCAN's density in our DFT code, on VASP's structures and spins, in units of e. They are usually much smaller than formal charges.", "by_the_cell's_charge": {"+4": {"guest": 2.23, "atom_that_it_replaces": 1.32, "nearest_neighbours": [{"element": "O", "count": 4, "mean_charge": -0.97, "in_the_perfect_crystal": -1.31}]}, "+3": {"guest": 2.14, "atom_that_it_replaces": 1.32, "nearest_neighbours": [{"element": "O", "count": 4, "mean_charge": -1.09, "in_the_perfect_crystal": -1.31}]}, "+2": {"guest": 2.02, "atom_that_it_replaces": 1.32, "nearest_neighbours": [{"element": "O", "count": 5, "mean_charge": -1.22, "in_the_perfect_crystal": -1.31}]}, "+1": {"guest": 1.83, "atom_that_it_replaces": 1.32, "nearest_neighbours": [{"element": "O", "count": 5, "mean_charge": -1.29, "in_the_perfect_crystal": -1.31}]}}}, "second_code": {"method": "Our DFT code repeated the stable states in r²SCAN as single points on VASP's structures and spins, with its own PAW files and its own energies of the elements. It then searched each for a lower electronic state, with the spin free and the atoms held. The structures, the band edges, any change in a larger supercell and any hydrogen-like estimate are taken from the first calculation, so those aren't checked.", "levels_above_valence_band": {"(+4/+3)": {"VASP_eV": 0.36, "dft_eV": 0.44, "difference_as_percent_of_the_gap": 2.6}, "(+3/+2)": {"VASP_eV": 0.61, "dft_eV": 0.68, "difference_as_percent_of_the_gap": 2.2}, "(+2/+1)": {"VASP_eV": 2.26, "dft_eV": 2.29, "difference_as_percent_of_the_gap": 1.1}}, "formation_energy_from_the_elements_in_mid_gap": {"VASP_eV": -2.51, "dft_eV": -2.55, "difference_as_percent": -1.7}, "search_by_charge": {"+4": "It found no state more than 0.05 eV lower.", "+3": "It found no state more than 0.05 eV lower.", "+2": "It found no state more than 0.05 eV lower.", "+1": "It found no state more than 0.05 eV lower."}}, "g0w0": {"method": "Our DFT code ran G₀W₀ from r²SCAN, without spin–orbit coupling, on the host's own cell, with a k-mesh of 9×9×3, and on the defect's closed shells, with the supercell's 63 sites and one k-point. A closed shell's quasiparticle gives the level with the atoms held, and our own code corrects that for the cell's size, taking its charge as a point. VASP's energy of the relaxation that follows is added where an electron leaves, and subtracted where one arrives. A level that takes several electrons at once is the mean of its steps. These levels weren't converged in the cell's size or checked against measurements, and a d or f level can depend strongly on the functional from which G₀W₀ starts.", "host's_gap_eV": 3.63, "levels": {"(+4/+3)": {"r²SCAN's_level_as_percent_of_HSE06's_gap": 12, "G₀W₀'s_level_above_its_valence_band_eV": 0.51, "as_percent_of_its_gap": 14, "steps": [{"from_charge": 4, "to_charge": 3, "G₀W₀'s_level_with_the_atoms_held_eV": 1.27, "r²SCAN's_relaxation_energy_eV": 0.76}]}}}}, "HSE06": {"method": {"name": "HSE06 supercell at one k-point, with the atoms relaxed from where r²SCAN left them after a search in PBEsol, and corrected for its size", "program": "Our DFT code, after the semilocal runs in VASP 6.6.1, with our own scripts for the search, the relaxations and the size correction", "known_error": "As it's run here, against 45 measured levels of 3d metals on a site (19 in Si or Ge), this method was 0.18 eV off on average, or 16% of the gap (101% at worst), where guessing mid-gap is 24% off. Any that it didn't find in the gap (7) count as at its edge. That missed our pass mark, since it often mistook the change from one guest to another. As it's run here, 30 levels of 3d metals were 0.18 eV from measured ones on average, or 21% of their mean depth. Any that it didn't find in the gap (5) count as at its edge. The tests of the method as it's run here weren't blind: the calculation, and our rules for which values count, were refined after results on those cases had been seen, though nothing was fitted to them."}, "values": {"host_band_gap_eV": 3.06, "stable_charges": [3, 2, 1, 0], "further_charges_may_be_stable": true, "transition_levels": [{"charges": "+3/+2", "above_valence_band_eV": 0.3, "below_conduction_band_eV": 2.76}, {"charges": "+2/+1", "above_valence_band_eV": 1.94, "below_conduction_band_eV": 1.12}, {"charges": "+1/0", "above_valence_band_eV": null, "below_conduction_band_eV": null}], "capture_of_a_carrier": {"charge_before": 1, "captures": "hole", "zero_phonon_line_eV": 1.94, "relaxation_energy_eV": 1.29, "mean_phonon_energy_meV": 66, "huang_rhys_factor": 19.6, "classical_barrier_to_nonradiative_capture_eV": 0.08, "emission_peak_if_radiative_eV": null, "emission_width_at_300_K_eV": null}}}, "DD-RSH-CAM": {"method": {"name": "DD-RSH-CAM supercell at one k-point, with the atoms relaxed from where r²SCAN left them after a search in PBEsol, and corrected for its size", "program": "Our DFT code, after the semilocal runs in VASP 6.6.1, with our own scripts for the search, the relaxations and the size correction", "known_error": "As it's run here, against 42 measured levels of 3d metals on a site (19 in Si or Ge), this method was 0.23 eV off on average, or 19% of the gap (89% at worst), where guessing mid-gap is 24% off. Any that it didn't find in the gap (7) count as at its edge. That missed our pass mark, since it often mistook the change from one guest to another. It gave no value for 3 more. As it's run here, 27 levels of 3d metals were 0.44 eV from measured ones on average, or 51% of their mean depth. We count that as a miss. Any that it didn't find in the gap (7) count as at its edge. It gave no value for 3 more, which may be the harder ones. The tests of the method as it's run here weren't blind: the calculation, and our rules for which values count, were refined after results on those cases had been seen, though nothing was fitted to them."}, "values": {"host_band_gap_eV": 4.49, "stable_charges": [4, 3, 2, 1, 0], "further_charges_may_be_stable": true, "transition_levels": [{"charges": "+4/+3", "above_valence_band_eV": 0.1, "below_conduction_band_eV": 4.39}, {"charges": "+3/+2", "above_valence_band_eV": 0.48, "below_conduction_band_eV": 4.01}, {"charges": "+2/+1", "above_valence_band_eV": 2.3, "below_conduction_band_eV": 2.19}, {"charges": "+1/0", "above_valence_band_eV": null, "below_conduction_band_eV": null}], "capture_of_a_carrier": {"charge_before": 1, "captures": "hole", "zero_phonon_line_eV": 2.3, "relaxation_energy_eV": 1.46, "mean_phonon_energy_meV": 68, "huang_rhys_factor": 21.6, "classical_barrier_to_nonradiative_capture_eV": 0.12, "emission_peak_if_radiative_eV": 0.84, "emission_width_at_300_K_eV": 0.8}}}}, "formation_energy_from_the_elements_in_mid_gap": {"about": "The guest comes from its element at 0 K, and any atom that it replaces returns to its own, so no compound limits their chemical potentials. The Fermi level is in the middle of HSE06's gap, and each method has its own lowest charge there. The elements have r²SCAN's structures and magnetic orders in each method, but for weak moments and moves worth under 0.05 eV, and any change that r²SCAN found in a larger supercell is added in each. Unless it's noted otherwise, the r²SCAN and rev-vdW-DF2 values are VASP's, shifted by our DFT code's difference from it on single points in r²SCAN. The HSE06 value comes from the same code and supercells as its levels, with no dispersion forces. The rev-vdW-DF2 value comes from single points in VASP on r²SCAN's structures and spins, at each charge within 0.5 eV of the lowest in r²SCAN. HSE06's and rev-vdW-DF2's formation energies haven't been checked against measurements. HSE06's value rests on elemental Cr, and a hybrid is poorly suited to a magnetic metal.", "r²SCAN": {"program": "VASP, shifted towards our DFT code", "charge": 2, "energy_eV": -2.55}, "HSE06": {"program": "our DFT code", "charge": 2, "energy_eV": -2.33, "by_charge_with_fermi_level_at_valence_band_top_eV": {"+3": -5.69, "+2": -5.39, "+1": -3.45}}, "rev-vdW-DF2": {"program": "VASP, shifted towards our DFT code", "charge": 2, "energy_eV": -2.38}, "agreement": {"on_the_sign": "they agree", "spread_eV": 0.22, "spread_as_percent_of_the_mean_size": 9}}, "explaining_quantities": {"about": "These are for the first supercell, and the charges that came out stable, except those whose energy is only an estimate. Each functional relaxes from the last one's structure, and stops once it's predicted to gain under 8 meV more (16 in r²SCAN, after its first step), so distances may be a few hundredths of an Å off its own minimum, or still the last one's. One k-point can split bonds that should be equal, by as much as 6% for a soft centre in a narrow gap, and so a splitting of that size doesn't show a real distortion. A guest's move off its site may be false too. Orbitals are Kohn–Sham ones at the supercell's one k-point, which misses the band edges, and count from that functional's own valence-band top with no correction for the cell's charge, so they aren't transition levels. The nearest atoms needn't all be bonded.", "host_band_edges_on_r²SCAN's_structure_with_the_mean_potentials_aligned": {"r²SCAN": {"valence_band_top_eV": 0.0, "conduction_band_bottom_eV": 1.76}, "HSE06": {"valence_band_top_eV": -0.96, "conduction_band_bottom_eV": 2.07}}, "host_static_permittivity_in_r²SCAN_principal_values": [9.4, 9.4, 13.0], "r²SCAN": {"moments_and_shares": "within VASP's atomic spheres", "nearest_atoms_of_the_replaced_atom_Å": {"O": [1.97, 1.99, 1.99, 1.99]}, "by_charge": {"+4": {"nearest_atoms_Å": {"O": [1.66, 1.66, 1.67, 1.69]}, "guest_off_its_site_Å": 0.11, "largest_move_of_a_host_atom_Å": 0.42, "the_cell's_moment_μB": 0, "highest_filled_orbital": {"eV": -0.34, "percent_on_the_guest": 0}, "lowest_empty_orbital": {"eV": 0.84, "percent_on_the_guest": 67}}, "+3": {"nearest_atoms_Å": {"O": [1.7, 1.73, 1.75, 1.79]}, "guest_off_its_site_Å": 0.05, "largest_move_of_a_host_atom_Å": 0.32, "the_cell's_moment_μB": 1, "moment_on_the_guest_μB": 0.99, "highest_filled_orbital": {"eV": 0.07, "percent_on_the_guest": 56}, "lowest_empty_orbital": {"eV": 0.76, "percent_on_the_guest": 66}}, "+2": {"nearest_atoms_Å": {"O": [1.8, 1.8, 1.81, 1.89, 2.16]}, "guest_off_its_site_Å": 0.15, "largest_move_of_a_host_atom_Å": 0.23, "the_cell's_moment_μB": 2, "moment_on_the_guest_μB": 1.83, "highest_filled_orbital": {"eV": 0.14, "percent_on_the_guest": 57}, "lowest_empty_orbital": {"eV": 2.22, "percent_on_the_guest": 59}}, "+1": {"nearest_atoms_Å": {"O": [1.92, 1.94, 1.94, 1.97, 2.12]}, "guest_off_its_site_Å": 0.18, "largest_move_of_a_host_atom_Å": 0.23, "the_cell's_moment_μB": 3, "moment_on_the_guest_μB": 2.59, "highest_filled_orbital": {"eV": 1.45, "percent_on_the_guest": 68}, "lowest_empty_orbital": {"eV": 2.68, "percent_on_the_guest": 1}}}}, "HSE06": {"moments_and_shares": "Hirshfeld's and Voronoi's, in our DFT code", "nearest_atoms_of_the_replaced_atom_Å": {"O": [1.98, 2.0, 2.0, 2.0]}, "by_charge": {"+3": {"nearest_atoms_Å": {"O": [1.67, 1.71, 1.73, 1.76]}, "guest_off_its_site_Å": 0.02, "largest_move_of_a_host_atom_Å": 0.39, "the_cell's_moment_μB": 1, "moment_on_the_guest_μB": 0.96, "highest_filled_orbital": {"eV": -0.09, "percent_on_the_guest": 32}, "lowest_empty_orbital": {"eV": 2.49, "percent_on_the_guest": 62}}, "+2": {"nearest_atoms_Å": {"O": [1.79, 1.79, 1.79, 1.88, 2.17]}, "guest_off_its_site_Å": 0.15, "largest_move_of_a_host_atom_Å": 0.24, "the_cell's_moment_μB": 2, "moment_on_the_guest_μB": 1.87, "highest_filled_orbital": {"eV": -0.09, "percent_on_the_guest": 31}, "lowest_empty_orbital": {"eV": 3.76, "percent_on_the_guest": 27}}, "+1": {"nearest_atoms_Å": {"O": [1.91, 1.94, 1.94, 1.97, 2.11]}, "guest_off_its_site_Å": 0.19, "largest_move_of_a_host_atom_Å": 0.23, "the_cell's_moment_μB": 3, "moment_on_the_guest_μB": 2.74, "highest_filled_orbital": {"eV": 1.15, "percent_on_the_guest": 54}, "lowest_empty_orbital": {"eV": 3.99, "percent_on_the_guest": 1}}}}, "DD-RSH-CAM": {"moments_and_shares": "Hirshfeld's and Voronoi's, in our DFT code", "nearest_atoms_of_the_replaced_atom_Å": {"O": [1.99, 2.0, 2.0, 2.0]}, "by_charge": {"+4": {"nearest_atoms_Å": {"O": [1.65]}, "guest_off_its_site_Å": 0.19, "largest_move_of_a_host_atom_Å": 0.5, "the_cell's_moment_μB": 0, "highest_filled_orbital": {"eV": -0.21, "percent_on_the_guest": 0}, "lowest_empty_orbital": {"eV": 4.11, "percent_on_the_guest": 61}}, "+3": {"nearest_atoms_Å": {"O": [1.65, 1.69, 1.72, 1.74]}, "guest_off_its_site_Å": 0.03, "largest_move_of_a_host_atom_Å": 0.43, "the_cell's_moment_μB": 1, "moment_on_the_guest_μB": 1.08, "highest_filled_orbital": {"eV": -0.18, "percent_on_the_guest": 0}, "lowest_empty_orbital": {"eV": 4.1, "percent_on_the_guest": 62}}, "+2": {"nearest_atoms_Å": {"O": [1.78, 1.78, 1.78, 1.87, 2.18]}, "guest_off_its_site_Å": 0.14, "largest_move_of_a_host_atom_Å": 0.27, "the_cell's_moment_μB": 2, "moment_on_the_guest_μB": 1.94, "highest_filled_orbital": {"eV": -0.18, "percent_on_the_guest": 0}, "lowest_empty_orbital": {"eV": 5.31, "percent_on_the_guest": 10}}, "+1": {"nearest_atoms_Å": {"O": [1.9, 1.93, 1.93, 1.98, 2.1]}, "guest_off_its_site_Å": 0.19, "largest_move_of_a_host_atom_Å": 0.24, "the_cell's_moment_μB": 3, "moment_on_the_guest_μB": 2.78, "highest_filled_orbital": {"eV": 0.5, "percent_on_the_guest": 34}, "lowest_empty_orbital": {"eV": 5.46, "percent_on_the_guest": 1}}}}}, "structure": {"host": {"relaxed_in": "r²SCAN", "relaxed_by": "our DFT code", "cell": {"a": 3.311, "c": 25.765}, "sites": [["Zn", "3a", 0, 0, 0], ["In", "3a", 0, 0, 0.2157], ["Ga", "3a", 0, 0, 0.4317], ["O", "3a", 0, 0, 0.0977], ["O", "3a", 0, 0, 0.3553], ["O", "3a", 0, 0, 0.5074], ["O", "3a", 0, 0, 0.9235]], "starting_structure": "a calculated one from the Materials Project"}, "defect_in_r²SCAN": {"supercell_vectors_Å": [[-4.966, -8.601, 0.0], [4.966, -8.601, 0.0], [-1.655, -4.779, 8.588]], "the_16_nearest_atoms_from_the_guest_by_charge_Å": {"+4": [["O", -0.02, 1.62, 0.38], ["O", -1.41, -0.79, 0.38], ["O", 1.4, -0.81, 0.4], ["O", 0.0, 0.0, -1.69], ["O", 0.0, 0.0, 2.45], ["Zn", 3.36, 0.06, 0.07], ["Zn", 1.63, -2.94, 0.07], ["Zn", 1.75, 2.91, 0.17], ["Zn", -1.65, -2.97, 0.17], ["Ga", -0.01, 1.88, 2.85], ["Ga", -1.64, -0.93, 2.85], ["Zn", -1.78, 2.93, 0.08], ["Zn", -3.43, 0.07, 0.08], ["Ga", 1.62, -0.94, 2.89], ["In", -0.01, 1.97, -2.91], ["In", -1.71, -0.98, -2.92]], "+3": [["O", 1.46, -0.82, 0.27], ["O", -1.51, -0.79, 0.34], ["O", -0.05, 1.71, 0.38], ["O", -0.03, 0.03, -1.79], ["O", 0.02, -0.02, 2.26], ["Ga", -0.01, 1.9, 2.59], ["Ga", -1.65, -0.93, 2.61], ["Ga", 1.65, -0.94, 2.69], ["Zn", 1.63, -2.92, -0.07], ["Zn", -1.67, -2.92, 0.01], ["Zn", 3.36, 0.06, -0.09], ["Zn", 1.7, 2.91, 0.01], ["Zn", -1.74, 2.92, -0.07], ["Zn", -3.39, 0.07, -0.08], ["In", -0.01, 1.96, -3.04], ["In", -1.7, -0.95, -3.05]], "+2": [["O", -1.54, -0.88, 0.32], ["O", -0.01, 1.77, 0.32], ["O", 1.54, -0.89, 0.33], ["O", 0.0, 0.0, -1.89], ["O", 0.01, 0.0, 2.16], ["Ga", 0.0, 1.92, 2.45], ["Ga", -1.66, -0.96, 2.46], ["Ga", 1.67, -0.96, 2.46], ["Zn", 1.65, -2.91, -0.17], ["Zn", 3.34, 0.03, -0.17], ["Zn", -1.65, -2.92, -0.13], ["Zn", 1.71, 2.89, -0.13], ["Zn", -3.36, 0.03, -0.17], ["Zn", -1.71, 2.9, -0.17], ["In", 0.0, 1.92, -3.13], ["In", -1.66, -0.96, -3.13]], "+1": [["O", 1.63, -0.95, 0.35], ["O", 0.09, 1.91, 0.34], ["O", -1.61, -1.03, 0.34], ["O", 0.02, -0.01, -1.97], ["O", 0.01, -0.01, 2.12], ["Ga", 0.05, 1.93, 2.39], ["Ga", -1.65, -1.01, 2.39], ["Ga", 1.7, -0.98, 2.38], ["Zn", -1.63, 2.87, -0.17], ["Zn", -3.31, -0.03, -0.17], ["Zn", 3.36, 0.0, -0.18], ["Zn", 1.68, -2.91, -0.18], ["Zn", 1.75, 2.88, -0.16], ["Zn", -1.62, -2.96, -0.16], ["In", 0.04, 1.89, -3.14], ["In", -1.62, -0.98, -3.14]]}}}, "notes": {"on all the methods": ["Charges from +4 to 0 were calculated, in a supercell of 63 atoms whose images lie 9.9 Å apart. There, at one mean-value k-point, away from Γ, VASP relaxed 56 defect structures with PBEsol, and then, with r²SCAN, the best at each charge that the defect held. A relaxation stops, often at its first step in the second functional, once it is predicted to gain under 4 meV more in the first or 8 meV in the second (16 after its first step), and that gain is counted. One that runs out of steps may have up to 50 meV left. The size correction (after Kumagai and Oba) uses a static permittivity of 9.4 to 13.0 by axis. Of the structures in PBEsol, 24 began from random distortions, at charges of +4, +3, +2 and +1. Where PBEsol left other forms near the best there, the lowest few were relaxed in r²SCAN too. That stage found no clearly lower state that is counted.", "With r²SCAN, VASP also ran the states that are stable or nearly so in a larger supercell, of 175 atoms whose images lie 12.8 Å apart, but not every run there finished and came to rest. So they all keep the first cell's energies.", "Only the nearest neighbours are listed, so longer bonds may be left out.", "Every value leaves out spin–orbit coupling, which in r²SCAN narrows the host's gap by 0.02 eV (1%).", "The host was relaxed with its symmetry kept. On a coarser k-mesh that both codes took, VASP's gap with the supercell's PAW files differs from our DFT code's in HSE06 by −0.051 eV (−1.7%), and in DD-RSH-CAM by −0.065 eV (−1.5%). The conduction-band bottom is set by our DFT code's gap, so depths below it from VASP's cells would change by as much against VASP's own.", "DD-RSH-CAM's share of exact exchange comes from the electronic permittivity in r²SCAN, and wasn't made self-consistent. Fitted to the screening in the random-phase approximation on r²SCAN's bands, its inverse range is 1.45 Å⁻¹.", "The search can still miss a lower structure. In 91 settled defects of a random sample, twelve further random starting structures at each charge that they held lowered the least energy at some Fermi level by over 0.1 eV in 11, in r²SCAN's first supercell. The median of those falls was 0.4 eV (17% of the gap), and the largest 1.9 eV. Counting unstable charges too, 27 of 424 states fell by over 0.1 eV. This record's values include no such further random structures.", "To scale any error here, 0.1 eV is 3.3% of this crystal's gap in HSE06. The tests and other runs of ours that the methods' notes cite mostly used earlier builds of the programs."], "on r²SCAN": ["Aligned by the mean electrostatic potential, HSE06's valence-band top lies 0.96 eV below r²SCAN's, and its conduction-band bottom 0.32 eV above r²SCAN's, whose gap is 1.76 eV with the supercell's settings. Unless it is said below, a deep level stays put while those edges move, so its depth changes by that edge's shift.", "The level (+1/0) isn't given: a further electron may well be held like the one before it, but this method can't show how deeply. It isn't known whether the defect can turn negative.", "At a charge of +4, it has 4 O at 1.66 to 1.69 Å, where Zn had 4 O at 1.99 Å. At a charge of +3, with one unpaired electron and 88% of the atoms' spin on one Cr, it has 4 O at 1.70 to 1.79 Å, where Zn had 4 O at 1.99 Å. At a charge of +2, with two unpaired electrons and 93% of the atoms' spin on one Cr, it has 5 O at 1.80 to 2.16 Å, where Zn had 4 O at 1.99 Å. At a charge of +1, with three unpaired electrons and 95% of the atoms' spin on one Cr, it has 5 O at 1.92 to 2.12 Å, where Zn had 4 O at 1.99 Å.", "These energies put the crystal 22 meV per atom above its competing phases of other formulas, which is within the functional's error, so it is taken as level with them, which narrows the chemical potentials' range or fixes them.", "At a charge of +1 the defect can capture a hole from the valence-band top, which frees 2.26 eV. The atoms then move, by 1.9 amu^½ Å in mass-weighted distance, and give 1.10 eV to phonons, so the emission peaks at 1.16 eV. Of that relaxation, 0.33 eV is the correction for the cell's size, mostly for the ions' polarisation beyond it. The motion and its forces are only those within the cell. By the forces that set off that motion, the phonons' mean energy is 63 meV, and so the Huang–Rhys factor is 17. That makes the band 0.62 eV wide at half its height in the cold, and 0.68 eV at 300 K. The two states' parabolas cross 0.30 eV up, which is the classical barrier to capture without light. Any error in HSE06's gap passes into these energies. Stiff modes rule the phonons' mean energy, so the Huang–Rhys factor is a lower bound. This isn't the light of a transition within Cr's own d or f shells, which wasn't calculated. The hole is taken from its band's edge, though by this method it first traps itself in this crystal, by perhaps 0.25 eV, which would lower the zero-phonon line by as much. In our tests of an earlier version of this method in GaN, emission peaks were 0.15 to 0.9 eV too low, or 4 to 26% of its gap.", "At a charge of +2 and 0 at least one starting structure didn't settle, or moved atoms too far out for this cell, and is left out. Where Cr has a partly filled d or f shell, its levels are less sure, since r²SCAN misplaces such a shell.", "These further numbers aren't settled. A state at a charge of 0 isn't counted, since some of the charge is in a band. If it is counted, then by r²SCAN's own states, at +4, +3, +2, +1 and 0, (+1/0) lies 0.75 eV inside the conduction band. A carrier in a wide orbital is counted from its band edge there, and moves with it from r²SCAN to HSE06. The energy of so spread an electron depends on the cell. At its one k-point, the perfect crystal's lowest empty level lies 0.97 eV above the conduction-band bottom.", "These numbers aren't settled, and are only for information. With the Fermi level at the valence-band top, the formation energy came out at 1.24 eV or less at a charge of 0. A bound isn't a run's energy, but that of the next charge with a weakly bound carrier added.", "O₂ is taken as no richer than at 1000 K and 1 bar, and all else is at 0 K. With the Fermi level less than 2.01 eV above the valence-band top its energy is below zero, so it would form until it had pushed the Fermi level back.", "The size correction reaches 3.5 eV, so the energy at a charge of +4 and +3 is less sure. The level (+4/+3) lies inside r²SCAN's own valence band, and would leave the gap if it moved with that edge to HSE06's. The level (+3/+2) lies inside r²SCAN's own valence band, and would leave the gap if it moved with that edge to HSE06's. By this method, the last hole at a charge of +4 is bound hardly more deeply, if at all, than one that traps itself in the perfect crystal, which gains perhaps 0.25 eV with its self-interaction avoided. So it may belong or pass to the host, and that charge may not be stable. HSE06 often makes so wide a gap too narrow, by a few tenths of an eV or, in the widest, by over 2 eV, so levels may lie further from one edge or both than is given, and one just inside the true gap may be missed. The edges' error also passes into the formation energies of charged states, and of those with a shallow or localised carrier.", "The chemical potentials rest on energies at 0 K in r²SCAN, by our DFT code, of the elements, the host and any competing phases, each relaxed within its symmetry and searched for lower magnetic states in small cells. Those phases were picked from lists of known and predicted crystals by earlier calculations and learned potentials' estimates, so one may have been missed. Unmeasured cells that seem to be only the host with a little of the guest weren't counted.", "The potentials depend on a compound of which our lists have no measured structure. If it isn't really so stable, the defect would usually cost less."], "on HSE06": ["Our DFT code then relaxed the perfect cell and five of the defect's structures in HSE06, on the same lattice. The perfect cell's atoms moved by up to 0.01 Å, which gained 0.02 eV, and the defect's structures were given the same moves beforehand. The valence-band top and the gap of 3.06 eV are HSE06's by our DFT code for the crystal's own cell, whose atoms were relaxed likewise, but on a k-mesh and with its symmetry kept. That widened the gap by 0.03 eV.", "At each structure's end our DFT code searched for a lower electronic state, with the net spin free. The atoms were held in that search, so it can miss a state that is lower only once they have moved. For the states that count it found none more than 0.03 eV lower.", "As the Fermi level rises through the gap, the defect's charge goes from +3 to +2, then +1, then 0. (+3/+2) lies 0.30 eV above the valence-band top and 2.76 eV below the conduction-band bottom. (+2/+1) lies 1.94 eV above the valence-band top and 1.12 eV below the conduction-band bottom. (+1/0) isn't settled: at a charge of 0, a further electron may well be held like the one before it, but this method can't show by how much. It isn't known whether the defect can turn negative.", "Counting from the valence-band top, the study from r²SCAN's energies, in HSE06's gap of 3.03 eV on r²SCAN's structure, has (+4/+3) at 0.36 eV; (+3/+2) at 0.61 eV; (+2/+1) at 2.26 eV; (+1/0) not settled.", "At a charge of +3, with one unpaired electron and 88% of the atoms' spin on one Cr, it has 4 O at 1.67 to 1.76 Å, where Zn had 4 O at 1.99 Å. At a charge of +2, with two unpaired electrons and 93% of the atoms' spin on one Cr, it has 5 O at 1.79 to 2.17 Å, where Zn had 4 O at 1.99 Å. At a charge of +1, with three unpaired electrons and 91% of the atoms' spin on one Cr, it has 5 O at 1.91 to 2.11 Å, where Zn had 4 O at 1.99 Å.", "In HSE06 some of the charge is in a band at a charge of 0, so that state is left out.", "The defect's own relaxation in HSE06 gained 0.13 eV at +4, 0.11 eV at +3, 0.03 eV at +2 and 0.02 eV at +1.", "At a charge of +1 the defect can capture a hole from the valence-band top, which frees 1.94 eV. The atoms then move, by 2.1 amu^½ Å in mass-weighted distance, and give 1.29 eV to phonons, so the emission peaks at 0.65 eV. Of that relaxation, 0.36 eV is the correction for the cell's size, mostly for the ions' polarisation beyond it. The motion and its forces are only those within the cell. By the forces that set off that motion, the phonons' mean energy is 66 meV, and so the Huang–Rhys factor is 20. That makes the band 0.69 eV wide at half its height in the cold, and 0.74 eV at 300 K. The two states' parabolas cross 0.08 eV up, which is the classical barrier to capture without light. Any error in HSE06's gap passes into these energies. Stiff modes rule the phonons' mean energy, so the Huang–Rhys factor is a lower bound. This isn't the light of a transition within Cr's own d or f shells, which wasn't calculated. By these energies so much of what the capture frees goes to phonons that it would hardly give light, so its peak and width are only for information. This hybrid's light, as it's calculated here, wasn't checked against measurement.", "At a charge of +2 and 0 at least one starting structure didn't settle, or moved atoms too far out for this cell, and is left out. Where Cr has a partly filled d or f shell, its levels are less sure, since its starting structures and spins come from semilocal functionals, and a hybrid too can misplace such a shell.", "These further numbers aren't settled. A state at a charge of 0 isn't counted, since some of the charge is in a band. If it is counted, then by HSE06's own states, at +4, +3, +2, +1 and 0, (+1/0) lies 0.63 eV inside the conduction band. The energy of so spread an electron depends on the cell. At its one k-point, the perfect crystal's lowest empty level lies 0.99 eV above the conduction-band bottom, and the electron gains up to 0.18 eV by exchange with itself.", "HSE06 often makes so wide a gap too narrow, by a few tenths of an eV or, in the widest, by over 2 eV, so levels may lie further from one edge or both than is given, and one just inside the true gap may be missed."], "on DD-RSH-CAM": ["Our DFT code then relaxed the perfect cell and five of the defect's structures in DD-RSH-CAM, on the same lattice. The perfect cell's atoms moved by up to 0.02 Å, which gained 0.06 eV, and the defect's structures were given the same moves beforehand. The valence-band top and the gap of 4.49 eV are DD-RSH-CAM's by our DFT code for the crystal's own cell, whose atoms were relaxed likewise, but on a k-mesh and with its symmetry kept. That widened the gap by 0.06 eV. DD-RSH-CAM's share of exact exchange falls from 100% at short range to 24% at long range, which is the inverse of the crystal's electronic permittivity, and is half way between at 0.3 Å.", "At each structure's end our DFT code searched for a lower electronic state, with the net spin free. The atoms were held in that search, so it can miss a state that is lower only once they have moved. For the states that count it found none more than 0.03 eV lower.", "As the Fermi level rises through the gap, the defect's charge goes from +4 to +3, then +2, then +1, then 0. (+4/+3) lies 0.10 eV above the valence-band top and 4.39 eV below the conduction-band bottom. (+3/+2) lies 0.48 eV above the valence-band top and 4.01 eV below the conduction-band bottom. (+2/+1) lies 2.30 eV above the valence-band top and 2.19 eV below the conduction-band bottom. (+1/0) isn't settled: at a charge of 0, a further electron may well be held like the one before it, but this method can't show by how much. It isn't known whether the defect can turn negative.", "Counting from the valence-band top, the study from r²SCAN's energies, in HSE06's gap of 3.0 eV, has (+4/+3) at 0.36 eV; (+3/+2) at 0.61 eV; (+2/+1) at 2.26 eV; (+1/0) not settled. That puts (+4/+3) 2.66 eV, (+3/+2) 2.42 eV and (+2/+1) 0.77 eV below HSE06's conduction-band bottom.", "At a charge of +3, with one unpaired electron and 87% of the atoms' spin on one Cr, it has 4 O at 1.65 to 1.74 Å, where Zn had 4 O at 2.00 Å. At a charge of +2, with two unpaired electrons and 96% of the atoms' spin on one Cr, it has 4 O at 1.78 to 1.87 Å, where Zn had 4 O at 2.00 Å. At a charge of +1, with three unpaired electrons and 93% of the atoms' spin on one Cr, it has 5 O at 1.90 to 2.10 Å, where Zn had 4 O at 2.00 Å.", "In DD-RSH-CAM some of the charge is in a band at a charge of 0, so that state is left out.", "The defect's own relaxation in DD-RSH-CAM gained 0.42 eV at +4, 0.26 eV at +3, 0.07 eV at +2 and 0.02 eV at +1.", "At a charge of +1 the defect can capture a hole from the valence-band top, which frees 2.30 eV. The atoms then move, by 2.1 amu^½ Å in mass-weighted distance, and give 1.46 eV to phonons, so the emission peaks at 0.84 eV. Of that relaxation, 0.37 eV is the correction for the cell's size, mostly for the ions' polarisation beyond it. The motion and its forces are only those within the cell. By the forces that set off that motion, the phonons' mean energy is 68 meV, and so the Huang–Rhys factor is 22. That makes the band 0.74 eV wide at half its height in the cold, and 0.80 eV at 300 K. The two states' parabolas cross 0.12 eV up, which is the classical barrier to capture without light. Any error in DD-RSH-CAM's gap passes into these energies. Stiff modes rule the phonons' mean energy, so the Huang–Rhys factor is a lower bound. This isn't the light of a transition within Cr's own d or f shells, which wasn't calculated. This hybrid's light, as it's calculated here, wasn't checked against measurement.", "At a charge of +2 and 0 at least one starting structure didn't settle, or moved atoms too far out for this cell, and is left out. Where Cr has a partly filled d or f shell, its levels are less sure, since its starting structures and spins come from semilocal functionals, and a hybrid too can misplace such a shell. That near the valence-band top, and at so high a charge, (+4/+3) may not lie in the gap at all, given the error of the correction for the cell's size.", "These further numbers aren't settled. A state at a charge of 0 isn't counted, since some of the charge is in a band. If it is counted, then by DD-RSH-CAM's own states, at +4, +3, +2, +1 and 0, (+1/0) lies 0.34 eV inside the conduction band. The energy of so spread an electron depends on the cell. At its one k-point, the perfect crystal's lowest empty level lies 1.03 eV above the conduction-band bottom, and the electron gains up to 0.48 eV by exchange with itself.", "In the study in r²SCAN, the last hole at a charge of +4 is bound hardly more deeply, if at all, than one that traps itself in the perfect crystal, which gains perhaps 0.25 eV with its self-interaction avoided. So it may belong or pass to the host, and that charge may not be stable. In our tests on oxides of Zn, Cd or main-group metals, DD-RSH-CAM's gap was usually wider than the measured one, in nine of them by 0.7 eV on average. So this gap may be too wide, and levels may lie nearer one edge or both than is given."]}, "run_times": ["HSE06 single point, with a search for lower states, in our DFT code (63 atoms): 171 s on 8 vCPUs (AMD EPYC).", "HSE06 relaxation, with a search for lower states, in our DFT code (63 atoms): 124 s on 8 vCPUs (AMD EPYC).", "HSE06 band edges of the host in our DFT code (7 atoms): 11 s on 16 vCPUs (AMD EPYC).", "HSE06 relaxation of the host's own cell in our DFT code (7 atoms): 36 s on 8 vCPUs (AMD EPYC).", "HSE06 band edges of the host in our DFT code (7 atoms): 19 s on 8 vCPUs (AMD EPYC).", "HSE06 relaxation, with a search for lower states, in our DFT code, 4 runs (63 atoms): 26 to 40 s each on one H200.", "HSE06 relaxation, with a search for lower states, in our DFT code (63 atoms): 31 s on one H100.", "DD-RSH-CAM single point, with a search for lower states, in our DFT code (63 atoms): 296 s on 8 vCPUs (AMD EPYC).", "DD-RSH-CAM relaxation, with a search for lower states, in our DFT code (63 atoms): 214 s on 8 vCPUs (AMD EPYC).", "DD-RSH-CAM band edges of the host in our DFT code (7 atoms): 19 s on 16 vCPUs (AMD EPYC).", "DD-RSH-CAM relaxation of the host's own cell in our DFT code (7 atoms): 60 s on 8 vCPUs (AMD EPYC).", "DD-RSH-CAM band edges of the host in our DFT code (7 atoms): 63 s on 8 vCPUs (Intel Xeon).", "DD-RSH-CAM relaxation, with a search for lower states, in our DFT code, 5 runs (63 atoms): 35 to 88 s each on one H200.", "HSE06 single point, with a search for lower states, in our DFT code (63 atoms): 22 s on one H200.", "DD-RSH-CAM single point, with a search for lower states, in our DFT code (63 atoms): 29 s on one H200.", "HSE06 single point of a reference in our DFT code, 2 runs (2 atoms): 28 to 29 s each on 8 vCPUs (AMD EPYC).", "r²SCAN single point, with a search for lower states, in our DFT code, 5 runs (63 atoms): 30 to 98 s each on 8 vCPUs (AMD EPYC, Intel Xeon).", "r²SCAN single point of a reference in our DFT code, 2 runs (2 atoms): 6 to 8 s each on 8 vCPUs (AMD EPYC).", "G₀W₀ of the host in our DFT code (7 atoms): 39 s on 16 vCPUs (AMD EPYC).", "G₀W₀ of a doped supercell in our DFT code (63 atoms): 46 s on 16 vCPUs (AMD EPYC)."]}